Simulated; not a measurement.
{"formula": "ZrTi4N6", "space_group": "Cmcm", "property": "relaxed structure and formation energy", "method": {"name": "r²SCAN", "program": "dft", "known_error": "On compounds other than oxides and halides in our tests, it missed measured formation enthalpies by 0.06 eV per atom and volumes by 1.6% on average. Its competing phases and elements may have used any of our builds. Put on one zero, their energies agreed within 0.13 meV per atom in nine of ten, but about one magnetic run in fifty ended in another state."}, "notes": ["A learned potential took the relaxation's first steps, and DFT finished it. No distortion of lower symmetry was looked for, except any that an order of spins or orbitals brings, so the crystal may be unstable against one.", "The hull is built from a list of measured and predicted phases of these elements, in the same method. Most of those were relaxed by a learned potential and then loosely by DFT, which in a few left the potential's cell as it was.", "In our tests the cohesive energies of 22 transition metals missed by 0.4 eV per atom on average, and a compound carries its elements' errors in proportion.", "The states at the Fermi level are averaged over about 0.1 eV.", "A label such as Ti1 counts that element's sites, in the structure's order.", "The formation energy is relative to ω-Zr (lower in r²SCAN than its usual form), ω-Ti (lower in r²SCAN than its usual form) and N₂ molecules.", "Our list of phases has no other structure of this formula, so none was compared."], "structure": {"cell": {"a": 2.974, "b": 9.845, "c": 15.167}, "sites": [["Zr", "4c", 0, 0.1503, 0.25], ["Ti", "8f", 0, 0.1025, 0.6331], ["Ti", "8f", 0, 0.3655, 0.5462], ["N", "4a", 0, 0, 0], ["N", "4c", 0, 0.8118, 0.25], ["N", "8f", 0, 0.2689, 0.0852], ["N", "8f", 0, 0.46, 0.6626]], "relaxed_in": "r²SCAN", "before_relaxation": {"source": "a calculated one from the Alexandria database", "space_group": "Cmcm", "cell": {"a": 2.992, "b": 9.887, "c": 15.253}, "sites": [["Zr", "4c", 0, 0.151, 0.25], ["Ti", "8f", 0, 0.1015, 0.6326], ["Ti", "8f", 0, 0.3652, 0.5455], ["N", "4a", 0, 0, 0], ["N", "4c", 0, 0.8138, 0.25], ["N", "8f", 0, 0.2687, 0.0856], ["N", "8f", 0, 0.4598, 0.6626]]}}, "values": {"formation_energy_eV_per_atom": -1.83, "energy_above_hull_meV_per_atom": 0, "cohesive_energy_eV_per_atom": 6.66, "band_gap_eV": 0.0, "states_at_fermi_level_per_eV_per_atom": 0.35, "unenhanced_sommerfeld_coefficient_mJ_per_K2_per_mol_of_atoms": 0.82, "density_g_per_cm3": 5.48, "volume_Å3_per_atom": 10.09, "magnetic_order": "none", "dimensions_of_bonding": 3, "is_polar": false, "nearest_neighbours_Å": {"Ti–N": 1.96, "Zr–N": 2.18}, "neighbours": {"Zr": "8 N (2 at 2.18, 4 at 2.27 and 2 at 2.76 Å), 2 Zr at 2.97 Å and 10 Ti (2 at 3.06, 4 at 3.36 and 4 at 3.43 Å) [1 more N at 3.33 Å]", "Ti1": "6 N at 1.96 to 2.26 Å, 7 Ti at 2.91 to 3.11 Å and 3 Zr (1 at 3.06 and 2 at 3.36 Å) [TiN₆ octahedron, uneven bonds, angles 84 to 95°]", "Ti2": "6 N at 2.00 to 2.21 Å, 10 Ti at 2.91 to 3.11 Å and 2 Zr at 3.43 Å [TiN₆ octahedron, uneven bonds]", "N1": "6 Ti (4 at 2.11 and 2 at 2.26 Å)", "N2": "2 Ti at 1.96 Å (129° apart) and 2 Zr at 2.18 Å", "N3": "5 Ti (4 at 2.08 and 1 at 2.21 Å) and 1 Zr at 2.76 Å", "N4": "3 Ti (1 at 2.00 and 2 at 2.09 Å) and 2 Zr at 2.27 Å"}, "lowest_mixture_of_other_formulas": [{"formula": "Ti8N9", "space_group": "P-1", "share_of_atoms": 0.773, "formation_energy_eV_per_atom": -1.872, "structure_is_from": "our own calculations"}, {"formula": "Zr3N4", "space_group": "Pnma", "share_of_atoms": 0.212, "formation_energy_eV_per_atom": -1.806, "structure_is_from": "the Materials Project"}, {"formula": "N2", "space_group": "Pa-3", "share_of_atoms": 0.015, "formation_energy_eV_per_atom": -0.016, "structure_is_from": "the Materials Project"}], "energy_above_that_mixture_meV_per_atom": 0}, "notes_on_the_results": {"notes": ["Through its 8 N, Zr shares faces with 2 Zr, edges with 10 Ti, and corners with 6 Ti. Through its 6 N, Ti1 shares edges with 3 Zr and 7 Ti, and corners with 2 Zr and 4 Ti (Ti–N–Ti 129 to 180°). Through its 6 N, Ti2 shares edges with 2 Zr and 10 Ti, and corners with 1 Zr and 4 Ti (Ti–N–Ti 176 to 180°).", "The relaxed crystal is itself among the listed phases, one from Alexandria.", "No lower state came from starting with parallel or opposed spins."]}, "run_times": {"relaxation_and_ground_state": ["The learned potential PET-MAD, first guess at the structure, which DFT may not use (22 atoms): 15 s on 4 vCPUs (Intel Xeon).", "r²SCAN single point, 2 runs (22 atoms): 19 s (160 k-points, light settings) and 20 s (48 k-points, spin-polarised) on 4 vCPUs (AMD EPYC).", "r²SCAN single point, 11 runs: from 10 s to 35 s (both of those: 22 atoms, 160 k-points, spin-polarised, light settings) on 16 vCPUs, summing to 3.2 min.", "r²SCAN relaxation (22 atoms, 216 k-points, 6 steps): 11 s on 16 vCPUs (AMD EPYC).", "r²SCAN single point with band energies (22 atoms, 216 k-points, bands at 231 k-points): 15 s on 16 vCPUs (AMD EPYC).", "Together these used 63 vCPU-minutes."]}}